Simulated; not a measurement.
{"title": "Electromigration: the electrons' wind on Rh as it jumps into a vacancy of Rh2Si", "method": "Plane-wave PAW DFT, at 570 eV with a Fermi–Dirac smearing of 0.1 eV and no spin–orbit coupling, in a cell of 96 sites at the cold lattice. r²SCAN relaxed this named jump's ends, from shaken starts, and its path, by a nudged elastic band of five images that also tried three routes to the side, and searched its start and top for lower electronic states. Other routes through the crystal weren't searched here. On a spline through that band, and with no further relaxation, 11 images gave self-consistent Hamiltonians on 5×5×5 k-points, which the program projected on s, p and d orbitals on 2×2×2. The highest energy is that of a parabola through the top three. The wind is from our own script, and not from that program. It sets each Hamiltonian into the infinite crystal, solves for the scattered waves at the Fermi level (broadened by 0.06 eV) to all orders, fills them as a current would with one relaxation time for all, and sums their work on the atom and its yielding neighbours. Between images it interpolates the Hamiltonians by a cubic, and takes more points of that wherever the force peaks. PBEsol, RPBE and LAK take the same path, scaled to each one's own volume of the crystal, and start from the same spin state. This is a jump in the bulk, whereas atoms in a thin line mostly move along its boundaries and faces. LAK's energies aren't given.", "our tests": "From cells of 64 sites to ones of 108 or 125, r²SCAN's K changed by 1 to 11% for the own atoms of Al, Cu and Mo, by 9 µΩ·cm (over half of a value near zero) for Rh's, and by 40% for Ni in NiAl. From about 100 sites to twice as many, it changed by 7% for that jump and by 4% for one of Al in CuAl2. Twice as many images changed it by 2% or less for Mn in Cu and Nb in Al3Nb, by 3 and 12 µΩ·cm (17% and nearly all, of values near zero) for Ir in IrAl and Rh in RhSi, and by 6 to 48% for Co in Cu, Rh, Ir, W and Co2Si, whose electronic state seems to switch on the way. A band of 11 images changed it by at most 5% in five crooked jumps, and twice the broadening raised Mo's by 11%. On unrelaxed jumps in PBEsol, a rough second route through the program's own linear response gave the force at the top within about 15% in Cu and Al and 35% in Mo. The single relaxation time is untested, and matters most where electrons and holes nearly cancel.", "lab check": "This method missed its lab check. Against 14 firmly measured effective charges times resistivities, nearly all in noble or simple metals, the main method had the wrong sign in 1 (sodium, whose cold cell distorted), and erred by a factor of 1.7 on average, with a wrong sign counted as tenfold. Against 14 less certain ones it had the wrong sign in 4, and the factor was 3.3. In transition metals its sign was wrong in 3 of 4. Most measurements include the direct force, and laboratories differ severalfold. We found none for Ru, Mo, Rh, Ir, W or a compound.", "host": {"formula": "Rh2Si", "structure": "space group Pnma", "space group": "Pnma (62)", "a, b and c in r²SCAN, Å": [5.46, 3.926, 7.361]}, "jump": {"sites": "from the Rh site 4c (number 1) to the Rh site 4c (number 2)", "length, Å": 2.77, "in units of a, b and c": [0.32, -0.5, 0.13], "its path, in r²SCAN": "With its copies this jump leads only along chains. By itself it then carries matter only that way, so K along the jump needn't be that of the drift."}, "result": {"about": "K is the current's work over the whole jump, divided by the jump's length, the charge e and the current density. It's negative where the atom is pushed along the electrons' flow, towards the anode, and K over the metal's resistivity is the wind's part of this jump's effective charge Z*. The field's direct force isn't in it. An element's measured Z* combines all the jumps that carry it through the crystal, and a solute's also has the flow of vacancies around it.", "the wind's coefficient K, in µΩ·cm, for a current along the jump": {"r²SCAN": -251, "PBEsol": -246, "RPBE": -248, "LAK": -258}, "K with the Fermi level 0.05 eV lower and higher, in r²SCAN": [-282, -227], "direction": "As calculated, with the current along the jump, the wind pushes it along the electrons' flow in each method, and their range is 5% of their mean. K's real sign may be the opposite, since this method often had the wrong sign against the few, uncertain measurements in transition metals.", "K for other currents, over the jump's length in their direction, in r²SCAN": {"along a": -83, "along b": -367}, "the size of its mean force at 10 MA/cm², in r²SCAN, eV/µm": 0.25, "the highest energy over the start, with no current, eV": {"r²SCAN": 0.89, "PBEsol": 1.01, "RPBE": 0.81}, "rates": {"about": "The common logarithm of (kT/h) exp(−E/kT), per second, for this jump once the vacancy is there, with the highest energy as E. The prefactor is assumed, so it may be a power of ten or two off. In our tests, larger cells changed such barriers by up to 7%, or by up to about 2.5 powers of ten at 105 °C.", "105 °C": {"r²SCAN": 1.0, "PBEsol": -0.6, "RPBE": 2.1}, "400 °C": {"r²SCAN": 6.5, "PBEsol": 5.6, "RPBE": 7.1}}, "the highest energy over the end, for the jump back, eV": {"r²SCAN": 0.93, "PBEsol": 0.98, "RPBE": 0.84}}, "along the path, in r²SCAN": {"the atom's progress along the jump at each image, Å": [0.1, 0.32, 0.56, 0.84, 1.12, 1.4, 1.68, 1.98, 2.27, 2.5, 2.69], "energy at each image, eV": [0.0, 0.08, 0.3, 0.6, 0.84, 0.89, 0.77, 0.49, 0.2, 0.03, -0.04], "K in each stretch between images, µΩ·cm": [-30, -133, -240, -370, -458, -380, -295, -248, -236, -189], "its nearest atoms in r²SCAN, Å": {"at the start": ["1 Si at 2.42", "1 Si at 2.45", "1 Si at 2.52", "1 Si at 2.74", "1 Rh at 2.78", "1 Rh at 2.79", "2 Rh at 2.80", "1 Si at 2.87", "2 Rh at 2.89"], "at the top": ["1 Si at 2.32", "1 Si at 2.34", "1 Si at 2.35", "1 Rh at 2.73", "1 Rh at 2.77"]}, "the whole defect's resistivity, µΩ·cm per at.%": {"by our script, with Ziman's formula, along the jump": {"at the start": 38.6, "at the middle image": 71.7}, "at the start, as a mean over directions": {"by that formula": 35.0, "by the program's own solver, in r²SCAN": 36.8}}}, "series": ["The electrons' wind on the host atoms in conductors for wiring"], "structures, in r²SCAN": {"crystal": {"primitive vectors, Å": [[0.0, -3.9258, 0.0], [-5.4601, 0.0, 0.0], [0.0, 0.0, -7.3606]], "atoms, Å": ["Si -1.2209 -2.9444 -0.7803", "Si -4.2392 -0.9815 -6.5803", "Si -3.951 -2.9444 -2.9", "Si -1.5091 -0.9815 -4.4607", "Rh -5.319 -0.9815 -1.4412", "Rh -0.1411 -2.9444 -5.9194", "Rh -2.5889 -0.9815 -2.2391", "Rh -2.8712 -2.9444 -5.1215", "Rh -3.5961 -2.9444 -0.5171", "Rh -1.864 -0.9815 -6.8435", "Rh -0.866 -2.9444 -3.1632", "Rh -4.5941 -0.9815 -4.1974"], "supercell, in primitive vectors": [[0, -2, 0], [-2, -1, -1], [2, 1, -1]]}, "the jump's two sites, Å": [[-5.319, -0.9815, -1.4412], [-3.5961, -2.9444, -0.5171]], "the atom and its nearest at the start, from its first site": ["Rh 0.024 -0.085 0.073", "Si 1.157 -0.074 2.206", "Si -1.438 -1.964 0.647", "Si -1.351 1.939 0.665", "Si 1.361 -1.964 -1.401", "Rh 1.734 1.932 0.917", "Rh -0.999 -1.964 -1.719", "Rh 2.701 -0.096 -0.739", "Rh -2.038 0.007 1.967", "Si 1.369 1.943 -1.45", "Rh -2.733 -0.009 -0.787", "Rh 0.738 -0.013 -2.728", "Rh -1.008 1.954 -1.713", "Rh -0.221 -1.965 2.761", "Rh -0.268 1.945 2.874", "Si -1.647 0.001 -3.017", "Rh 0.023 -3.843 0.072", "Rh 3.489 -0.017 1.952", "Rh 0 3.911 0", "Rh -3.779 -1.965 0.932", "Rh -3.737 1.972 0.919"], "the atom and its nearest at the top, from its first site": ["Rh 0.689 -1.083 0.468", "Si 1.11 0.031 2.454", "Si -1.458 -1.995 0.614", "Si 1.481 -1.985 -1.558", "Rh 2.781 0.045 -0.878", "Rh -0.283 -1.981 2.9", "Rh -0.956 -1.962 -1.733", "Rh 0.036 -3.876 0.022", "Rh 1.571 1.833 0.869", "Rh -1.935 0.003 1.871", "Rh 3.386 -0.051 1.884", "Si 1.11 -3.809 2.183", "Rh 0.729 -0.005 -2.744", "Si 4.011 -1.962 0.633", "Rh 2.707 -3.853 -0.734", "Si -1.328 1.974 0.663", "Si 1.368 1.959 -1.507", "Rh 2.394 -1.938 3.668", "Rh -2.725 -0.015 -0.8", "Rh -0.298 1.976 2.911", "Rh -0.99 1.968 -1.693"]}, "run_times": ["r²SCAN relaxation of the perfect crystal (12 atoms): 43 s on 8 vCPUs (AMD EPYC).", "r²SCAN relaxations and nudged elastic band in the DFT code, in which at least one calculation stopped for want of memory (95 atoms): 8,024 s on 16 vCPUs (Intel Xeon Platinum 8488C).", "r²SCAN relaxations and nudged elastic band in the DFT code (95 atoms): 179 s on one H100.", "r²SCAN single points along a jump, with their models in local orbitals, in the DFT code (95 atoms): 3,213 s on 32 vCPUs (AMD EPYC).", "PBEsol stresses of the perfect crystal, for its volume, in the DFT code (12 atoms): 81 s on 8 vCPUs (AMD EPYC).", "PBEsol single points along a jump, with their models in local orbitals, in the DFT code (95 atoms): 3,087 s on 32 vCPUs (Intel Xeon).", "RPBE stresses of the perfect crystal, for its volume, in the DFT code (12 atoms): 82 s on 8 vCPUs (AMD EPYC).", "RPBE single points along a jump, with their models in local orbitals, in the DFT code (95 atoms): 4,298 s on 32 vCPUs (Intel Xeon).", "LAK stresses of the perfect crystal, for its volume, in the DFT code (12 atoms): 103 s on 8 vCPUs (AMD EPYC).", "LAK single points along a jump, with their models in local orbitals, in the DFT code (95 atoms): 6,457 s on 32 vCPUs (AMD EPYC 9755).", "r²SCAN residual resistivity in the DFT code (95 atoms): 466 s on 16 vCPUs (AMD EPYC 9R45)."]}